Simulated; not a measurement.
{"formula": "Sc6BiP2S3", "space_group": "C2/m", "property": "orbital make-up of the electronic states", "method": {"name": "r²SCAN, with Löwdin's projections of the states", "program": "our DFT code", "known_error": "In our tests on 61 crystals, our DFT code and VASP agreed within 0.05 eV on a centre and 1 point on a share nine times in ten, but another choice of orbitals often changes a share by 10 to 60% of itself, and typically moves a centre by 0.1 eV, or by 0.3 for an early metal's d and 0.7 for a metal's p."}, "notes": ["Our DFT code projects the states on free atoms' orbitals, made orthogonal by Löwdin's method, and our own script averages over energy, so counts and shares are approximate.", "A shell's centre is the mean energy of the middle 80% of its filled states, over all its element's atoms, and its marks are the means around their 10% and 90% points. Its count includes its share of the bonds, so a formally empty shell has one too.", "Energies are from the Fermi level, and states are counted down to −17 eV. A shell may have gaps between its marks, so its centre is a mean and needn't be a level. Weight in a distant band can pull a mark far out, and the centre too.", "Densities of states are of both spins, and are converged to about 5%, except beside narrow peaks and in dips. Those at the Fermi level are averaged over about 0.1 eV, so beside a steep edge they take in its tail.", "The rest of the states lies in shells that aren't named, such as most elements' outer s, or in no orbital, as between the atoms. Most metals' empty p shells aren't projected on, so their neighbours' counts and shares take in part of that weight.", "The d shell of Sc is wide enough to take in part of the neighbours' states, so its weight in the filled states and at the Fermi level can be too high.", "These states are calculated without spin–orbit coupling, which would split Bi 6p."], "values": {"filled_shells": {"Sc 3d": {"electrons_per_atom": 1.9, "centre_eV": -3.23, "lower_mark_eV": null, "upper_mark_eV": -0.4}, "Bi 6s": {"electrons_per_atom": 1.6, "centre_eV": -11.56, "lower_mark_eV": -12.1, "upper_mark_eV": -10.1}, "Bi 6p": {"electrons_per_atom": 3.9, "centre_eV": -2.8, "lower_mark_eV": -5.3, "upper_mark_eV": -1.4}, "P 3p": {"electrons_per_atom": 4.1, "centre_eV": -3.56, "lower_mark_eV": -5.2, "upper_mark_eV": -2.4}, "S 3p": {"electrons_per_atom": 4.8, "centre_eV": -5.21, "lower_mark_eV": -6.3, "upper_mark_eV": -3.7}}, "states_at_the_fermi_level_per_eV_per_atom": 0.38, "mean_states_per_eV_per_atom_in_ranges_from_the_fermi_level": {"−1.5 to 0 eV": 0.21, "−0.3 to 0 eV": 0.35, "0 to 0.3 eV": 0.39, "0 to 1.5 eV": 0.77}, "shares_at_the_fermi_level_percent": {"Sc 3d": 84, "S 3p": 4, "Bi 6p": 3, "P 3p": 2, "the rest": 7}, "states_at_the_fermi_level_per_eV_per_atom_of_its_element": {"Sc 3d": 0.64, "Bi 6s": 0.004, "Bi 6p": 0.16, "P 3p": 0.045, "S 3p": 0.057}}, "structure": {"cell": {"a": 16.592, "b": 3.79, "c": 7.687, "beta": 102.95}, "sites": [["Sc", "4i", 0.171, 0, 0.5782], ["Sc", "4i", 0.177, 0, 0.1046], ["Sc", "4i", 0.4951, 0, 0.7204], ["Bi", "2a", 0, 0, 0], ["P", "4i", 0.3321, 0, 0.6631], ["S", "2c", 0, 0, 0.5], ["S", "4i", 0.3358, 0, 0.167]], "relaxed_in": "r²SCAN", "starting_structure": "a calculated one from the Alexandria database"}, "ground_state": {"method": "r²SCAN", "program": "our DFT code", "energy_above_hull_meV_per_atom": 75, "magnetic_order": "none"}, "notes_on_the_results": {"notes": ["Part of Sc 3d lies far down, among the s bands, which pull its lower mark down to −8.5 eV, so that isn't given as a value.", "Within 1.5 eV of the Fermi level the density of states, per eV and atom and averaged over about 0.1 eV, is highest (1.36) at the upper end of that range. Within 1.5 eV of the Fermi level it is lowest (0.10) at −1.45 eV."]}, "run_times": {"this_property": ["Our DFT code, r²SCAN single point with density of states (12 atoms, 500 k-points, 2,916-point k-mesh for the density of states): 78 s on 16 vCPUs (AMD EPYC)."]}}